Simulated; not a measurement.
{"formula": "V3Rh6Ga", "space_group": "P2_1/m", "property": "Bader charges", "method": {"name": "r²SCAN, with Bader's analysis of the density", "program": "our DFT code", "known_error": "In our tests on over 100 crystals, our DFT code's and VASP's mean charges of an element differed by 0.01 e in the median, and by about 0.3 e at most, in perchlorates, where our DFT code's match a calculation with all the electrons."}, "notes": ["Sites are numbered by element in the order of the structure's list, and are given only where an element's atoms differ by 0.05 e or more.", "A Bader charge is not an oxidation state: in a salt it's usually smaller, and in an alloy it also counts how the atoms share the space.", "Our own script averages the atoms' charges, and gives any maximum of the density on a bond between two like atoms of a non-metal or metalloid to those atoms.", "Electrons between the atoms, as in an electride, count as an atom's unless the density has a maximum there.", "The remaining notes are on the crystal's structure and ground state.", "r²SCAN can give a metal moments that are too large, or that the real one lacks, and can choose the wrong order."], "caution": "The crystal's structure or ground state is in some doubt; see the notes after the results.", "values": {"mean_charges_e": {"V": 1.19, "Rh": -0.68, "Ga": 0.54}, "charges_of_unlike_sites_e": {"V1": 1.21, "V2": 1.22, "V3": 1.13, "Rh1": -0.77, "Rh2": -0.71, "Rh3": -0.59, "Rh4": -0.43, "Rh5": -0.74, "Rh6": -0.86}, "mean_basin_volumes_Å3": {"V": 9.4, "Rh": 16.1, "Ga": 10.9}}, "structure": {"cell": {"a": 7.204, "b": 4.297, "c": 9.45, "beta": 111.82}, "sites": [["V", "2e", 0.0211, 0.25, 0.366], ["V", "2e", 0.2768, 0.25, 0.9753], ["V", "2e", 0.8924, 0.25, 0.7885], ["Rh", "2e", 0.169, 0.25, 0.6665], ["Rh", "2e", 0.3371, 0.25, 0.2913], ["Rh", "2e", 0.5777, 0.25, 0.8672], ["Rh", "2e", 0.6577, 0.25, 0.1726], ["Rh", "2e", 0.7577, 0.25, 0.4964], ["Rh", "2e", 0.9562, 0.25, 0.0708], ["Ga", "2e", 0.4613, 0.25, 0.5843]], "relaxed_in": "r²SCAN", "starting_structure": "a calculated one from the Alexandria database"}, "ground_state": {"method": "r²SCAN", "program": "our DFT code", "energy_above_hull_meV_per_atom": 35, "magnetic_order": "antiferromagnetic", "kind_of_order_is_decided_in_this_method": false}, "notes_on_the_results": {"notes": ["The remaining notes are on the crystal's structure and ground state.", "The magnetic order is undecided, since the lowest states are too close to rank with confidence."]}, "run_times": {"this_property": ["Our DFT code, r²SCAN single point with Bader charges (40 atoms, 192 k-points, spin-polarised): 25 min on 16 vCPUs (Intel Xeon)."]}}